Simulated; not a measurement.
{"step": "CN* → C* + N*", "face": "NiAl(100)", "about": "Part of a network of reactions for the thermal atomic layer deposition of NiAl on itself. The slab was cut from the crystal at rev-vdW-DF2's lattice (a = 2.881 Å), and is 8.6 Å thick, with its lowest 57% of atoms held and Al outermost. In rev-vdW-DF2 its surface energy is 26% above that of the lowest face that was tried, (110), at chemical potentials midway between those of the film's equilibria with its two neighbouring solids. In rev-vdW-DF2's tests of this slab with Cl, CO and an adatom, a finer k-mesh than the energies' moved an energy of adsorption by up to 0.02 eV (1.4%), a wider cell (where the site was the same) by 0.007 eV (0.4%), and more held layers by 0.03 eV (1.9%), where the percentages are of those energies' mean size.", "method": "Plane-wave PAW DFT in our DFT code. rev-vdW-DF2 made the structures and vibrations, from starts that learned potentials proposed, and r²SCAN+rVV10, optB88-vdW and RPBE are single points on those structures. optB88-vdW is close kin to rev-vdW-DF2, so their agreement shows little, and RPBE has no dispersion, so it binds large fragments too weakly. A star marks what is adsorbed. Each fragment is alone in its cell on a clean face, where a film that grows is crowded and rough. Energies are electronic, with no zero-point energy unless they say so. The slab is Al48Ni36, with its lowest 48 atoms held, in a cell of 1.00 nm² by 22.5 Å, with a dipole correction. Its k-mesh is 2×2 shifted for structures and 3×3 shifted for energies, which are extrapolated from a Gaussian smearing of 0.2 eV. Each energy had a search for lower electronic states. rev-vdW-DF2's also tested for a magnet, and the other methods have spin only where it found one. Wavenumbers are with the slab held still, so by the reduced mass the stretch of a bond to one of its atoms is too low, by up to about half where that atom is much the lighter. Reactants and products are each at their lowest found, and apart, from runs that aren't among those timed here. Atoms count as bonded within 1.22 times the sum of their covalent radii plus 0.1 Å, and hollows of different stacking aren't told apart.", "search": "The learned potential PET-MAD began 18 scans and 40 guesses with the bonds half made, and refined the lowest, which it also tried at 24 other places. Another learned potential climbed from 32 copies of the lowest tops. DFT tried 2 of the lowest paths, and a lower one may exist. Moves between sites and conformers are taken to be faster than the step. One calculator jumped between all these structures, which is the likely cause of any warning on its trajectory's energy.", "known_errors": ["Against 15 barriers of small molecules on Ru, Rh, Ir and NiAl, derived from measurements (three are those of functionals that match molecular beams, one of them RPBE), the mean absolute error was 0.41 eV (46% of the mean size) in rev-vdW-DF2, 0.50 (55%) in r²SCAN+rVV10, 0.35 (39%) in optB88-vdW and 0.16 (18%) in RPBE. On average rev-vdW-DF2 put the 7 from the gas 0.56 eV (77%) too low, the 5 splittings on the surface 0.29 eV (31%) too low and the 3 recombinations 0.28 eV (22%) too high. In rev-vdW-DF2, 29 differences between them of over 0.2 eV (0.87 on average) were 58% off, and 86% had the right sign. So rev-vdW-DF2 missed our pass mark (0.2 eV and 25%, with differences under 50% off and 85% right in sign). RPBE met it. Trends between faces are barely tested. No measured case had a halogen, a precursor or a large ligand, or was on Mo or a silicide.", "A random 162 steps were searched again on PET-MAD alone, about three times as hard and from another seed. In rev-vdW-DF2 its top was over 0.1 eV lower (about 14% of a typical barrier) in 24, and that much higher in 11. Only 10 of the lower ones were converged saddles that lead to the products, and those were at most 0.5 eV lower.", "As a test of the program alone, VASP made r²SCAN+rVV10 single points on the same structures for 1099 steps of smaller fragments without spin. Its barriers differed from our DFT code's by a mean 0.004 eV (0.6% of their mean size), and by at most 0.03."], "outcome": "The top is a saddle that was converged on DFT's forces, with a negative curvature along its mode. DFT relaxations from its two sides gave the structures before and after it. Those could stop at 0.05 eV/Å, so either may be a shelf and no true minimum.", "top_above_the_reactants_eV": {"rev-vdW-DF2": 1.65, "r²SCAN+rVV10": 1.72, "optB88-vdW": 1.62, "RPBE": 1.62, "range": "0.10 eV, 6% of their mean size (0.10 eV without RPBE)"}, "reaction_energy_eV": {"rev-vdW-DF2": -1.11, "r²SCAN+rVV10": -1.33, "optB88-vdW": -1.15, "RPBE": -1.07, "range": "0.26 eV, 22% of their mean size (0.22 eV without RPBE)", "signs": "agree"}, "rates": {"about": "By transition-state theory, at kT/h over the highest in free energy of the top and the two sides, with no tunnelling, diffusion or count of equivalent paths. Where two fragments meet, a constant is per site, and is to be multiplied by both coverages. The adsorbate's atoms vibrate harmonically on a rigid slab, with imaginary modes and those under 50 cm⁻¹ raised to that, which understates the entropy of what is loosely bound.", "°C": [200, 300, 400], "forward": {"rev-vdW-DF2_zero_point_change_to_the_top_eV": -0.05, "rev-vdW-DF2_prefactor_over_the_top_at_300_°C_per_s": "7.0e+12", "log10_rate_constant_per_s": {"rev-vdW-DF2": [-4.3, -1.2, 0.9], "r²SCAN+rVV10": [-5.0, -1.8, 0.4], "optB88-vdW": [-3.9, -1.0, 1.1], "RPBE": [-3.9, -1.0, 1.1], "range": [1.1, 0.8, 0.7], "range_without_RPBE": [1.1, 0.8, 0.7]}}, "backward": {"rev-vdW-DF2_zero_point_change_to_the_top_eV": -0.01, "rev-vdW-DF2_prefactor_over_the_top_at_300_°C_per_s": "6.1e+12", "log10_rate_constant_per_s": {"rev-vdW-DF2": [-16.6, -11.4, -7.8], "r²SCAN+rVV10": [-19.6, -13.9, -10.0], "optB88-vdW": [-16.7, -11.5, -7.9], "RPBE": [-15.8, -10.8, -7.3], "range": [3.8, 3.1, 2.7], "range_without_RPBE": [3.0, 2.5, 2.2]}}}, "in_rev-vdW-DF2": {"apart": {"CN*": "C to 2 Al and 1 Ni; N to 2 Al", "C*": "C to 4 Al and 1 Ni", "N*": "N to 4 Al and 1 Ni"}, "along_the_path": {"before": {"eV_against_the_top_on_the_structures_mesh": -1.67, "parting_C1–N2_Å": 1.35, "bonded": "C to 2 Al and 1 Ni; N to 2 Al"}, "top": {"eV_against_the_top_on_the_structures_mesh": 0.0, "parting_C1–N2_Å": 2.14, "bonded": "C to 4 Al and 1 Ni; N to 2 Al"}, "after": {"eV_against_the_top_on_the_structures_mesh": -2.59, "parting_C1–N2_Å": 3.0, "bonded": "C to 4 Al and 1 Ni; N to 4 Al and 1 Ni"}}, "at_the_top": {"bonds_to_the_slab_Å": {"C1–Al(s)": [1.97, 1.97, 2.16, 2.16], "C1–Ni(s)": [2.08], "N2–Al(s)": [1.83, 1.83]}, "bader_charge_e": -3.67, "bader_charges_e": {"C1": -2.09, "N2": -1.58}, "work_function_eV": {"clean": 4.22, "with_it": 4.5}, "d_band_centre_of_the_bonded_atoms_when_clean_eV": -1.98, "largest_move_of_a_slab_atom_Å": 0.23, "wavenumbers_cm-1": "387i 366 484 495 584 617", "structure_Å": "C1 0.00 0.00 0.49; N2 1.14 1.71 1.09; Ni(s) 0.09 0.13 -1.59; Al(s) -0.31 2.09 0.04; Al(s) 2.05 0.51 0.04; Al(s) -1.90 -0.22 0.02; Al(s) 0.52 -1.84 0.02"}}, "run_times": ["a search for a fragment's poses with the learned potential PET-MAD (86 atoms): 117 s on 16 vCPUs (AMD EPYC).", "a search for a step's saddles with the learned potential PET-MAD (86 atoms): 877 s on 16 vCPUs (AMD EPYC).", "rev-vdW-DF2 search for a saddle and its ends in our DFT code, with the learned potential PET-MAD choosing the steps, 2 runs (86 atoms): 321 to 564 s each on 16 vCPUs (AMD EPYC, Intel Xeon).", "rev-vdW-DF2 relaxation of a slab in our DFT code (84 atoms): 53 s on 16 vCPUs (Intel Xeon).", "rev-vdW-DF2 single point on a slab in our DFT code, with a search for lower electronic states, 3 runs (84 to 86 atoms): 33 to 316 s each on 16 vCPUs (AMD EPYC, Intel Xeon).", "r²SCAN+rVV10 single point on a slab in our DFT code, with a search for lower electronic states, 2 runs (84 to 86 atoms): 131 to 188 s each on 16 vCPUs (AMD EPYC, Intel Xeon).", "optB88-vdW single point on a slab in our DFT code, with a search for lower electronic states, 2 runs (84 to 86 atoms): 44 to 98 s each on 16 vCPUs (AMD EPYC, Intel Xeon).", "RPBE single point on a slab in our DFT code, with a search for lower electronic states, 2 runs (84 to 86 atoms): 25 to 58 s each on 16 vCPUs (AMD EPYC, Intel Xeon).", "searches for saddles and their ends with a learned potential, and not DFT (86 atoms): 16 s on one shared H100.", "rev-vdW-DF2 force constants of an adsorbate by finite differences in our DFT code (86 atoms): 162 s on 16 vCPUs (Intel Xeon)."]}